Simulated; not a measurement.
{"formula": "LiIn", "space_group": "Fd-3m", "property": "the elastic constants, and the bulk, shear and Young's moduli", "method": {"name": "small strains, starting from the crystal as relaxed in PBE", "program": "our DFT code", "run_in": "PBE", "as_run": ["Our DFT code strained the relaxed crystal, in PBE."], "in_general": "The cell is strained slightly along each independent direction, its atoms are relaxed, and the elastic constants are read from the stresses, in the ground state's own method and magnetic order. The moduli are Hill's means for a dense polycrystal at 0 K. They say how a perfect crystal gives at first, and nothing of when it yields or breaks. Our DFT code, VASP or ABINIT gives the forces and stresses, and our own scripts fit the constants to them. Outside our DFT code they also relax the atoms, and they correct VASP's stress for its cutoff."}, "notes": ["Our DFT code strained the relaxed crystal, in PBE."], "caution": "Some of these results are doubtful; see the notes after them.", "values": {"bulk_modulus_in_GPa": 33, "shear_modulus_in_GPa": 9, "Young's_modulus_in_GPa": 25}, "structure": {"origin_choice": 2, "cell": {"a": 6.9}, "sites": [["Li", "8a", 0.125, 0.125, 0.125], ["In", "8b", 0.375, 0.375, 0.375]], "relaxed_in": "PBE", "starting_structure": "a measured one from the Crystallography Open Database"}, "notes_on_the_results": {"notes": ["Elastic constants in GPa (atoms relaxed under strains of about 2%): C₁₁ = 34.6, C₁₂ = 32.3, C₄₄ = 25.0.", "A polycrystal, by Hill's mean: bulk modulus 33.1 GPa, shear modulus 9.1 GPa, Young's modulus 24.9 GPa, Poisson's ratio 0.37. The crystal is so anisotropic that the mean is only a rough guide, since Reuss's and Voigt's bounds put the shear modulus between 2.7 and 15.5 GPa."]}, "run_times": {"this_calculation": ["Our DFT code, PBE relaxation in a fixed cell for the elastic constants, 2 runs (4 atoms, 15×15×15 k-mesh, 3 steps): 9 to 19 s each on 16 vCPUs (AMD EPYC)."]}}